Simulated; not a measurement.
{"title": "O• taking H from (*C)₂(*CH)CH, on diamond(100)-(2×1), with one H on each dimer atom", "sort": "abstraction by a radical", "process": "chemical etching, by neutral molecules or atoms in a vacuum, with no ions, light or solvent", "equation": "(*C)₂(*CH)CH + O(g) → (*C)₂(*CH)C• + OH(g)", "notation": "A star marks an atom that is bound to the rest of the solid, a dot a dangling bond, and (g) one molecule or atom in the gas.", "surface": "diamond(100)-(2×1), with one H on each dimer atom.", "molecules": ["O, oxygen atom"], "series": [{"series": "A radical takes an atom from the surface (the surface: diamond(100)-(2×1), with one H on each dimer atom; the site: 1; the bond: to H; the atom's end groups: H; the atom's bonds to the solid: 3)", "what_changes": "the etchant", "here": "O"}, {"series": "A radical takes an atom from the surface (the etchant: O; the atom's end groups: H; the atom's bonds to the solid: 3; the kind of bond: an end group's)", "what_changes": "the surface and its site", "here": "diamond(100)-(2×1), with one H on each dimer atom; site 1; (*C)₂(*CH)CH; bond to H"}], "method": {"slab": "The slab was cut from the bulk crystal, with 8 atomic layers and a back of H-ended dimers. The lowest 3 layers and their H are held. For this record DFT relaxed all but the 64 held atoms of the slab's 160 (C₁₂₈H₃₂), in a periodic cell of 10.06 by 10.06 Å at 90° (1.01 nm²) that is 22.5 Å high.", "dft": "Plane-wave PAW DFT, with a cutoff of 540 eV (around which the plane waves fade out), a 2×2 mesh of k-points shifted from Γ by 0.5 and 0.5 of a step, Gaussian smearing of 0.01 eV and a dipole correction. Each gas is one molecule in a box, at the same cutoff. Structures were converged on r²SCAN+rVV10's own forces, to 0.03 eV/Å unless a doubt says otherwise, by our optimiser, in which a learned potential only chooses the next point. Each energy is then a single point with a search for lower electronic states, magnetic ones included. The values in HSE06-D3(BJ), rev-vdW-DF2, RPBE and ωB97M-V are such single points on r²SCAN+rVV10's structures, and not those methods' own minima or saddles. RPBE has no dispersion term, so can put a state that dispersion binds, as it does a large adsorbed molecule, far too high.", "search": "Paths were searched with the potential PET-MAD (PET-MAD-S 1.6, learned from r²SCAN without spin), with D3(BJ) added. From 1 choice of reacting atoms it relaxed 80 poses with the bonds half made, tried to climb from 0 of them to saddles, and drove the bonds from 10 other starts, and found 10 paths, repeats included. One of the lowest paths was then tried in DFT. A lower path, or another reaction altogether, may exist. Any barrier between the gas and the path's start wasn't searched for in DFT. Beside those counts, a second search from 20 new starts, with another learned potential, offered DFT one further path. The lowest product was also sought by a second search, from new starts.", "clusters": "A value “on a cluster” is the slab's in ωB97M-V, plus the named method's less ωB97M-V's on C11H20O, which is cut from each structure around the reacting atoms, with H on its 16 cut bonds. A gas is its own cluster. Those runs are the DFT code's, all-electron and scalar-relativistic, with the functionals in x2c-TZVPPall with added diffuse functions, and with no counterpoise correction. CCSD(T) is on restricted Hartree–Fock orbitals, with a frozen core and frozen natural orbitals, in x2c-TZVPPall, and MP2 adds the step to x2c-QZVPPall with diffuse functions, without extrapolating. Whatever the cluster leaves out, such as most of a molecule's binding by dispersion, stays the hybrid's.", "zero_point_terms": "They are harmonic, from the vibrations of 9 atoms at and around the reacting bonds, with all the others held.", "warnings": "The optimiser's points go through the program's interface for dynamics, which can warn of a trajectory's energy whenever the search jumps to an unrelated structure. A real change of electronic state at a given structure shows against its single point, and is then listed as a doubt."}, "known_errors": ["For five abstractions of H from silanes and germane by H or Br atoms in the gas, whose measured activation energies are 0.03 to 0.22 eV, r²SCAN+rVV10 and HSE06-D3(BJ) gave no barrier, and CCSD(T) on r²SCAN+rVV10's paths was 67% too low, so all missed our mark.", "In a random 44 steps with a whole barrier, a harder search from another seed moved that by a mean 0.04 eV (3%), and lowered no highest saddle by over 0.05 eV, but in two it found only a barrier 0.3 or 0.5 eV (5 or 48%) higher. Of eight with a partial or stray path, it lowered one by 1.05 eV (75% of those barriers' mean). Of 11 with no barrier, it gave a saddle in one. ", "Energies are electronic ones, extrapolated to no smearing, with no zero-point, thermal or entropy terms and no spin–orbit coupling. They hold for this slab and coverage, and the slab's size wasn't varied for this case."], "doubts": ["Semilocal DFT spreads an unpaired electron too widely, which usually lowers a radical's barriers, and can remove them.", "Some of these results are doubtful; see the notes after them."], "reacting_bonds": {"mechanism_searched": "The radical takes H from C, and leaves with it.", "site_and_mechanism": "directly", "bonds_to_form": ["O161–H145"], "bonds_to_break": ["C113–H145"]}, "outcome": "No barrier was found along this path. DFT followed it downhill to the reacted state. It starts 0.17 eV below the reactants apart, with the gas's nearest atom 2.6 Å from one of the surface's. The step's largest rise is from the path's end to the products apart.", "values": [{"quantity": "barrier from the path's start to its end", "definition": "No saddle was found, in r²SCAN+rVV10. The other methods didn't test that.", "eV": {"r²SCAN+rVV10": 0.0}}, {"quantity": "largest rise, with further reactions", "definition": "Each method's own largest rise from one state to a later one, between the reactants and the products, among the states that it calculated. In r²SCAN+rVV10 it's from the path's end to the products apart. It isn't that of the equation as written, since other bonds have changed too (in the path's end, H146–O161 formed, and C114–H146 parted).", "eV": {"r²SCAN+rVV10": 1.11, "CCSD(T) on a cluster": null, "HSE06-D3(BJ)": 1.01, "rev-vdW-DF2": 1.2, "RPBE": 0.88, "ωB97M-V": 0.92}, "agreement": "The slab's 4 methods with dispersion span 0.28 eV, or 25% of r²SCAN+rVV10's value.", "zero_point_term_to_add_eV": {"r²SCAN+rVV10": -0.09}}, {"quantity": "reaction energy", "definition": "The energy of the products apart less that of the reactants apart. It's negative where the step releases energy. The surface after was relaxed from this path's end, and may not be in its lowest form.", "eV": {"r²SCAN+rVV10": -0.14, "CCSD(T) on a cluster": null, "HSE06-D3(BJ)": 0.05, "rev-vdW-DF2": -0.1, "RPBE": -0.18, "ωB97M-V": 0.18}, "agreement": "The slab's 4 methods with dispersion disagree on the sign, and span 0.32 eV, or 229% of r²SCAN+rVV10's value. RPBE, without dispersion, has the same sign as r²SCAN+rVV10.", "zero_point_term_to_add_eV": {"r²SCAN+rVV10": -0.11}}, {"quantity": "reaction energy before anything leaves, with further reactions", "definition": "The energy of the path's end less that of the reactants apart. It isn't that of the equation as written, since other bonds have changed too (in the path's end, H146–O161 formed, and C114–H146 parted).", "eV": {"r²SCAN+rVV10": -1.25, "CCSD(T) on a cluster": null, "HSE06-D3(BJ)": -0.96, "rev-vdW-DF2": -1.3, "RPBE": -1.05, "ωB97M-V": -0.74}, "agreement": "The slab's 4 methods with dispersion agree on the sign, and span 0.56 eV, or 45% of r²SCAN+rVV10's value. RPBE, without dispersion, has the same sign as r²SCAN+rVV10.", "zero_point_term_to_add_eV": {"r²SCAN+rVV10": -0.03}}, {"quantity": "desorption energy of what leaves, with further reactions", "definition": "The energy of the products apart less that of the path's end. It includes the surface's relaxation afterwards, and no barrier to it was searched for. It isn't that of the equation as written, since other bonds have changed too (in the path's end, H146–O161 formed, and C114–H146 parted).", "eV": {"r²SCAN+rVV10": 1.11, "CCSD(T) on a cluster": null, "HSE06-D3(BJ)": 1.01, "rev-vdW-DF2": 1.2, "RPBE": 0.88, "ωB97M-V": 0.92}, "agreement": "The slab's 4 methods with dispersion agree on the sign, and span 0.28 eV, or 25% of r²SCAN+rVV10's value. RPBE, without dispersion, has the same sign as r²SCAN+rVV10.", "zero_point_term_to_add_eV": {"r²SCAN+rVV10": -0.09}}], "notes": ["A separate search over sites and conformers found no product of this equation alone that lies more than 0.05 eV below this path's.", "CCSD(T) on a cluster gave no energy for the arriving gas and the path's end. A closed shell or a doublet on the cluster can't stand for the slab's spin."], "states": {"about": "All of these are r²SCAN+rVV10's, unless a key names another method. An atom's number is its place in the cell, and a bonded neighbour is any atom within about 1.3 times the sum of the covalent radii, which at a saddle can be a mere contact. Energies count from the surface before the step, with any arriving gas far away. Stiff vibrations are the harmonic ones above 1300 cm⁻¹, of the atoms around the reacting bonds alone. Atoms' moments are Hirshfeld's. A slab's gap and edges are those of the whole thin slab at its k-points, surface states and underside included, so they aren't the material's own. Those points omit Γ, so they can overstate even the slab's gap, and serve only to compare states. Where a molecule has no bound empty level, its LUMO is a state of its box. The dipole is the whole cell's, and is positive where its positive end is on top.", "in_order": [{"state": "the surface before the step", "is": "a minimum", "lengths_Å": {"C113–H145": 1.09}, "stiff_vibrations_per_cm": [3018, 3026, 3034], "bonded_neighbours_Å": {"C113": "H145 1.09, C98 1.54, C102 1.54, C116 1.62", "H145": "C113 1.09"}, "bader_charges_e": {"C113": 0.01, "H145": -0.03}, "gap_eV": {"r²SCAN+rVV10": 4.38, "HSE06-D3(BJ)": 4.71}, "band_edges_from_the_vacuum_eV": {"r²SCAN+rVV10": {"highest_filled": -4.65, "lowest_empty": -0.27}, "HSE06-D3(BJ)": {"highest_filled": -5.1, "lowest_empty": -0.39}}, "dipole_e_Å": 0.0}, {"state": "the arriving gas", "is": "an atom of O", "bonded_neighbours_Å": {"O161": "none"}, "bader_charges_e": {"O161": 0.0}, "moments_muB": {"molecule": 2.0, "O161": 2.0}}, {"state": "the path's start", "is": "no minimum, but the point from which DFT's free relaxation began, as the potential's search placed it", "energy_eV": -0.17, "lengths_Å": {"O161–H145": 2.6, "C113–H145": 1.1}}, {"state": "the path's end", "is": "a minimum", "energy_eV": -1.25, "lengths_Å": {"O161–H145": 0.97, "C113–H145": 2.09}, "stiff_vibrations_per_cm": [1639, 3026, 3523, 3575], "bonded_neighbours_Å": {"C113": "C98 1.50, C102 1.50, C116 1.59", "H145": "O161 0.97", "O161": "H145 0.97, H146 0.97"}, "bader_charges_e": {"C113": -0.1, "H145": 0.55, "O161": -1.17}, "moments_muB": {"cell": 0.0, "C114": 0.58, "C113": -0.58}, "gap_eV": {"r²SCAN+rVV10": 2.36, "HSE06-D3(BJ)": 3.1}, "dipole_e_Å": -0.54, "other_bonds_since_the_reactants": "H146–O161 formed, and C114–H146 parted"}, {"state": "the surface after the step", "is": "a minimum", "stiff_vibrations_per_cm": [3018, 3028], "bonded_neighbours_Å": {"C113": "C98 1.50, C102 1.51, C116 1.59"}, "bader_charges_e": {"C113": -0.09}, "moments_muB": {"cell": -1.0, "C113": -0.65}, "gap_eV": {"r²SCAN+rVV10": 2.61, "HSE06-D3(BJ)": 3.33}, "band_edges_from_the_vacuum_eV": {"r²SCAN+rVV10": {"highest_filled": -4.33, "lowest_empty": -1.72}, "HSE06-D3(BJ)": {"highest_filled": -4.76, "lowest_empty": -1.43}}, "dipole_e_Å": -0.07}, {"state": "the leaving gas", "is": "a molecule of HO", "lengths_Å": {"O161–H145": 0.97}, "stiff_vibrations_per_cm": [3715], "bonded_neighbours_Å": {"H145": "O161 0.97", "O161": "H145 0.97"}, "bader_charges_e": {"H145": 0.56, "O161": -0.56}, "moments_muB": {"molecule": 1.0, "O161": 0.96}, "homo_lumo_gap_eV": {"r²SCAN+rVV10": 2.34, "HSE06-D3(BJ)": 4.1}}]}, "structures": {"about": "Positions in Å of the reacting groups and the atoms that hold them, with the vacuum along +z. The minima and saddles are r²SCAN+rVV10's. The slab is periodic in its plane, so two bonded atoms may be printed a cell apart.", "the path's start": "C98 6.29 8.74 12.31; C102 8.80 8.74 12.31; C113 7.55 8.38 13.12; C116 7.55 6.75 13.10; H145 7.54 8.79 14.13; H146 7.55 11.34 14.10; O161 7.20 8.83 16.71", "the path's end": "C98 6.29 8.75 12.32; C102 8.81 8.75 12.32; C113 7.55 8.34 13.04; C116 7.55 6.76 13.10; H145 7.56 9.34 14.87; H146 7.56 10.85 14.86; O161 7.57 10.10 15.48"}, "notes_on_the_results": {"doubts": ["By the path's end, H146–O161 formed, and C114–H146 parted too. The equation doesn't show that, and the energies include it.", "The total spin changes between the path's start and the path's end. The crossing between the spin states wasn't calculated, and may lie higher or slow the step."]}, "run_times": ["search for the step's paths with the learned potential PET-MAD and D3(BJ) (161 atoms): 607 s on 16 vCPUs (AMD EPYC).", "starts for a second search with the learned potential PET-MAD and D3(BJ) (161 atoms): 405 s on 8 vCPUs (AMD EPYC).", "searches for saddles and their ends with a learned potential, and not DFT (161 atoms): 19 s on one shared H100.", "single points on a second search's paths with the learned potential PET-MAD and D3(BJ) (161 atoms): 68 s on 4 vCPUs (Intel Xeon).", "r²SCAN+rVV10 relaxation, with the learned potential PET-MAD choosing the steps, 5 runs (159 to 161 atoms): 58 to 4,847 s each on 16 vCPUs (AMD EPYC, Intel Xeon).", "r²SCAN+rVV10 single point, with a search for lower electronic states, 7 runs (159 to 161 atoms): 154 to 1,608 s each on 16 vCPUs (AMD EPYC, AMD EPYC 9755, Intel Xeon, Intel Xeon 6975P-C).", "r²SCAN+rVV10 relaxation of a molecule in the DFT code, with the learned potential PET-MAD choosing the steps, 2 runs (1 to 2 atoms): 26 to 51 s each on 8 vCPUs (AMD EPYC, Intel Xeon).", "r²SCAN+rVV10 single point of a molecule in the DFT code, with a search for lower electronic states, 2 runs (1 to 2 atoms): 24 to 57 s each on 8 vCPUs (AMD EPYC, Intel Xeon).", "r²SCAN+rVV10 search for saddles and their ends in the DFT code, with the learned potential PET-MAD choosing the steps (161 atoms): 2,269 s on 16 vCPUs (Intel Xeon).", "search for the lowest product with the learned potential PET-MAD and D3(BJ) (161 atoms): 168 s on 16 vCPUs (AMD EPYC).", "first guesses at the step's saddles with the learned potential PET-MAD and D3(BJ) (161 atoms): 486 s on 16 vCPUs (AMD EPYC).", "relaxations with a learned potential, and not DFT (159 atoms): 10 s on one shared H100.", "checks of the proposed structures with the learned potential PET-MAD and D3(BJ) (161 atoms): 61 s on 8 vCPUs (AMD EPYC).", "rev-vdW-DF2 single point of a molecule in the DFT code, with a search for lower electronic states, 2 runs (1 to 2 atoms): 24 to 30 s each on 8 vCPUs (AMD EPYC).", "RPBE single point of a molecule in the DFT code, with a search for lower electronic states, 2 runs (1 to 2 atoms): 10 to 12 s each on 8 vCPUs (AMD EPYC).", "HSE06-D3(BJ) single point of a molecule in the DFT code, with a search for lower electronic states, 2 runs (1 to 2 atoms): 9 to 12 s each on 8 vCPUs (AMD EPYC).", "ωB97M-V single point of a molecule in the DFT code, with a search for lower electronic states, 2 runs (1 to 2 atoms): 20 to 37 s each on 8 vCPUs (AMD EPYC).", "rev-vdW-DF2 single point, with a search for lower electronic states (160 atoms): 67 s on 16 vCPUs (Intel Xeon).", "RPBE single point, with a search for lower electronic states (160 atoms): 43 s on 16 vCPUs (AMD EPYC).", "HSE06-D3(BJ) single point, with a search for lower electronic states (160 atoms): 20 s on one H100.", "ωB97M-V single point, with a search for lower electronic states (160 atoms): 42 s on one H100.", "rev-vdW-DF2 single points on 2 structures in the DFT code, with a search for lower electronic states (161 atoms): 201 s on 16 vCPUs (AMD EPYC).", "RPBE single points on 2 structures in the DFT code, with a search for lower electronic states (161 atoms): 424 s on 16 vCPUs (Intel Xeon).", "HSE06-D3(BJ) single points on 2 structures in the DFT code, with a search for lower electronic states (161 atoms): 40 s on one H100.", "ωB97M-V single points on 2 structures in the DFT code, with a search for lower electronic states (161 atoms): 81 s on one H100.", "r²SCAN+rVV10 force constants by finite differences in the DFT code, 3 runs (159 to 161 atoms): 1,077 to 1,875 s each on 16 vCPUs (AMD EPYC 9755, Intel Xeon, Intel Xeon Platinum 8488C).", "r²SCAN+rVV10 force constants by finite differences in the DFT code, 2 runs (1 to 2 atoms): 36 to 127 s each on 8 vCPUs (AMD EPYC).", "single points of a molecule or a capped cluster in HSE06-D3(BJ), ωB97M-V, r²SCAN+rVV10, in a triple-zeta basis, in the DFT code, 3 runs (2 to 31 atoms): 4 to 116 s each on 8 vCPUs (AMD EPYC, Intel Xeon).", "CCSD(T) of a molecule or a capped cluster in a triple-zeta basis, with MP2 in a quadruple-zeta one, in the DFT code, 2 runs (30 to 31 atoms): 336 to 864 s each on 32 vCPUs (AMD EPYC, Intel Xeon).", "CCSD(T) of a molecule or a capped cluster in a triple-zeta basis, with MP2 in a quadruple-zeta one, in the DFT code (2 atoms): 3 s on 8 vCPUs (AMD EPYC)."]}